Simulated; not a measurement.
{"formula": "Hf2FeCo", "space_group": "Fm-3m", "property": "magnetocrystalline anisotropy and orbital moments", "method": {"name": "r²SCAN with spin–orbit coupling, by second variation with a local stand-in for r²SCAN's exchange–correlation kernel in the spins' response", "program": "dft", "known_error": "We haven't tested its orbital moments against measurements."}, "notes": ["Orbital moments are means over a site's atoms, within atomic spheres, in second variation, and positive where parallel to the atom's spin.", "The finest k-mesh has 729 points, with 47 empty bands and a smearing of 0.1 eV.", "The remaining notes are on the crystal's structure and ground state.", "r²SCAN puts the magnetic metals Cr, Fe and Co too low in energy beside many of their compounds, so one that has been made can seem unstable, most of all where that element is among its competing phases.", "r²SCAN can give a metal moments that are too large, or that the real one lacks, and can choose the wrong order."], "values": {"anisotropy_constant_MJ_per_m3": null, "spin_magnetisation_T": 0.21, "orbital_moments_μB": {"spins along a": {"Hf": -0.022, "Fe": 0.013, "Co": 0.061}}}, "structure": {"cell": {"a": 6.307}, "sites": [["Hf", "8c", 0.25, 0.25, 0.25], ["Fe", "4a", 0, 0, 0], ["Co", "4b", 0.5, 0.5, 0.5]], "relaxed_in": "r²SCAN", "starting_structure": "a calculated one from the Alexandria database"}, "ground_state": {"method": "r²SCAN", "program": "dft", "energy_above_hull_meV_per_atom": 24, "magnetic_order": "ferromagnetic"}, "notes_on_the_results": {"notes": ["Spin–orbit coupling is added to the collinear state by second variation. In r²SCAN the spin moments within atomic spheres are Hf −0.27, Fe 1.17, Co 1.26 μB.", "The crystal and its order are cubic, so to second order in the coupling no direction is favoured. The fourth-order constant that is left isn't calculated. In a metal it is usually some hundredths of a MJ/m³, but can be much more where an atom has a large orbital moment."]}, "run_times": {"this_property": ["r²SCAN single point with force-theorem magnetic anisotropy (4 atoms, 9×9×9 k-mesh, spin-polarised): 23 s on 4 vCPUs (AMD EPYC)."]}}